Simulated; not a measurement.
{"formula": "Y5BTe2", "space_group": "Pbam", "property": "electric field gradients and quadrupole couplings", "method": {"name": "r²SCAN+rVV10", "program": "dft", "known_error": "In our tests on 74 crystals, none a known magnet or with a U, 83 quadrupole couplings lay typically 10% from the measured ones, but small ones can be far off, and in four salts with nearly degenerate d orbitals Fe's Mössbauer splittings were mostly 1.6 to 3 times too large."}, "notes": ["The gradients are for atoms at rest. Vzz is the tensor's principal value of largest size. A coupling is the size of eQVzz/h, for the isotope's tabulated quadrupole moment Q (Stone, IAEA, INDC(NDS)-0833, 2021). A site's number counts its element's sites in the structure's order.", "Spin–orbit coupling is left out, which can move the gradients at and beside Te. In our tests it moved some heavy elements' by next to nothing, and Bi's in Bi₂Se₃ by over half.", "The gradients are those of the magnetic state, whose order, uneven filling of the orbitals or slight distortion can give a site a gradient or an asymmetry that the structure's symmetry forbids. Where it makes a site's atoms differ, the largest is given. An NQR line leaves out the hyperfine field of that order, which would split it.", "The remaining notes are on the crystal's structure and ground state.", "r²SCAN+rVV10 can give a metal moments that are too large, or that the real one lacks, and can choose the wrong order."], "caution": "Some of these results are doubtful; see the notes after them.", "values": {"sites": {"Y1": {"Vzz_1e21_V_per_m2": -1.47, "asymmetry": 0.63}, "Y2": {"Vzz_1e21_V_per_m2": -9.51, "asymmetry": 0.3}, "Y3": {"Vzz_1e21_V_per_m2": 8.76, "asymmetry": 0.03}, "B": {"Vzz_1e21_V_per_m2": -0.5, "asymmetry": 0.97, "Vzz_axis": "along c", "isotope": "11B", "quadrupole_coupling_size_MHz": 0.489, "highest_NQR_line_MHz": 0.28}, "Te": {"Vzz_1e21_V_per_m2": -7.19, "asymmetry": 0.73}}}, "structure": {"cell": {"a": 9.204, "b": 11.634, "c": 3.943}, "sites": [["Y", "2a", 0, 0, 0], ["Y", "4g", 0.0959, 0.2925, 0], ["Y", "4h", 0.1737, 0.5509, 0.5], ["B", "2c", 0, 0.5, 0], ["Te", "4h", 0.1397, 0.8187, 0.5]], "relaxed_in": "r²SCAN+rVV10", "starting_structure": "a calculated one from the Alexandria database"}, "ground_state": {"method": "r²SCAN+rVV10", "program": "dft", "energy_above_hull_meV_per_atom": 60, "magnetic_order": "ferromagnetic", "kind_of_order_is_decided_in_this_method": false}, "notes_on_the_results": {"notes": ["By Löwdin's projections, B's p orbital along the axis of Vzz holds 0.95 electrons, and the two across it 0.90 each on average. These counts move charge from anions to cations, so they compare only between sites with like neighbours, and to about 0.03 electron. In our tests an imbalance of under 0.2 electron followed the gradient poorly.", "At Y1, Y2, Y3 and Te, a coarser mesh of k-points may change the gradient by up to a quarter, or by 0.04 × 10²¹ V/m² where it is small.", "Where the asymmetry is near 1, Vzz's sign and axis say little.", "The remaining notes are on the crystal's structure and ground state.", "The magnetic order is undecided, since the lowest states are too close to rank with confidence."]}, "run_times": {"this_property": ["r²SCAN+rVV10 single point with electric field gradients, 2 runs (16 atoms, spin-polarised): 72 s (216 k-points) and 1.7 min (440 k-points) on 16 vCPUs.", "r²SCAN+rVV10 single point (16 atoms, 256 k-points, spin-polarised): 92 s on 16 vCPUs (AMD EPYC).", "Together these used 71 vCPU-minutes."]}}